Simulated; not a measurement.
{"formula": "Ba3Ti2O7", "space_group": "Fmm2", "property": "point defect", "of": {"defect": "La on Ba's site", "site": ["Ba", "4a", 0, 0, 0]}, "method": {"name": "r²SCAN supercell at one k-point, searched from several starting structures in PBEsol, relaxed in VASP, given its energies by single points in our DFT code, corrected for its size, and set against HSE06's band edges", "program": "VASP 6.6.1 for the supercells' structures, with our DFT code for their energies, our DFT code for the band edges and the permittivity, and pydefect 0.10.1 for the correction", "known_error": "Twenty donors' levels were 0.15 eV from measured ones on average, but the seven deeper than 0.1 eV were 0.4 off and the worst 1.4; formation energies were 0.5 eV off for Schottky and Frenkel pairs, nearly all in halides, and a like calculation of neutral oxygen vacancies was 0.8 eV off. All those tests but the oxygen vacancies' had VASP's energies for the supercells, and not our DFT code's. The cells weren't relaxed again in our DFT code, which would usually change the energies only slightly."}, "notes": ["Charges from +1 to −1 were calculated, in a supercell of 108 atoms whose images lie 12.1 Å apart. There, at one mean-value k-point, away from Γ, VASP relaxed nine defect structures with PBEsol, and then, with r²SCAN, the best at each charge that the defect held. A relaxation stops, often at its first step in the second functional, once it is predicted to gain under 4 meV more in the first or 8 meV in the second, and that gain is counted. One that runs out of steps may have up to 50 meV left. The size correction (after Kumagai and Oba) uses a static permittivity of 27 to 50 by axis. Of two sites it is on the one that is lowest at a charge of +1, by 0.15 eV in PBEsol. Its other charges were started only there, and on another site its levels may differ.", "Only the nearest neighbours are listed, so longer bonds may be left out. In such a compound of Ti, HSE06's gap may be too wide as well as too narrow, and the levels' depths err with it. The edges' error also passes into the formation energies of charged states, and of those with a shallow or localised carrier.", "The remaining notes are on the crystal's structure and ground state.", "The gap in r²SCAN is typically 20 to 30% too narrow, by our tests."], "caution": "Some of these results are doubtful; see the notes after them.", "values": {"host_band_gap_eV": 3.87, "stable_charges": [1, 0], "further_charges_may_be_stable": true, "transition_levels": [{"charges": "+1/0", "above_valence_band_eV": null, "below_conduction_band_eV": null}], "formation_energy_with_fermi_level_at_valence_band_top_eV": {"+1": -3.39, "0": null}, "formation_energy_with_fermi_level_in_mid_gap_eV": -1.46, "growth_for_these_energies": {"favours_the_defect": "most", "chemical_potentials_from_elements_at_0_K_eV": {"La": -2.65, "Ba": -1.59}, "in_equilibrium_with": ["solid Ba₂TiO₄ from the Materials Project", "solid Ba₄LaTi₅O₁₅ (structure by analogy)"]}, "unpaired_electrons": {"+1": 0, "0": 1}}, "structure": {"cell": {"a": 5.697, "b": 21.234, "c": 5.714}, "sites": [["Ba", "4a", 0, 0, 0], ["Ba", "8c", 0, 0.1835, 0.0014], ["Ti", "8c", 0, 0.095, 0.4882], ["O", "4a", 0, 0, 0.5147], ["O", "8c", 0, 0.1861, 0.5142], ["O", "16e", 0.245, 0.0945, 0.2659]], "relaxed_in": "r²SCAN", "starting_structure": "a calculated one from the Materials Project"}, "ground_state": {"method": "r²SCAN", "program": "our DFT code", "energy_above_hull_meV_per_atom": 5, "magnetic_order": "none"}, "notes_on_the_results": {"notes": ["Aligned by the mean electrostatic potential, HSE06's valence-band top lies 0.72 eV below r²SCAN's, and its conduction-band bottom 0.43 eV above r²SCAN's, whose gap is 2.72 eV with the supercell's settings. Unless it is said below, a deep level stays put while those edges move, so its depth changes by that edge's shift.", "The formation energies and levels are from single points in our DFT code with r²SCAN, at the same k-point, on the structures that VASP relaxed: the perfect cell's and the defect's at a charge of +1, and also as the trapped electron distorts it. The elements' energies are our DFT code's too, as the chemical potentials are. The structures, the spins, the orbitals that decide which states count and the relaxation that follows a capture are VASP's. So are r²SCAN's own gap and band edges above.", "It isn't known whether the defect can turn negative.", "At a charge of +1, it has 12 O at 2.54 to 2.99 Å, where Ba had 12 O at 2.77 to 2.94 Å. At a charge of 0 the defect has the localised electron. 27% of its orbital is on one Ti, with 62% in all on seven more Ti, up to 5.7 Å away. The first Ti's 6 bonds to O, of 1.90 to 2.13 Å, change by between −0.07 and +0.12 Å.", "These energies put the crystal 5 meV per atom above its competing phases of other formulas, which is within the functional's error, so it is taken as level with them, which narrows the chemical potentials' range or fixes them.", "The following capture's numbers are only for information, and aren't settled, since the energy of one of its two charges isn't. At a charge of 0 the defect can capture a hole from the valence-band top, which frees 3.60 eV. The atoms then move, by 1.8 amu^½ Å in mass-weighted distance, and give 0.58 eV to phonons, so the emission peaks at 3.03 eV. Of that relaxation, 0.26 eV is the correction for the cell's size, mostly for the ions' polarisation beyond it. The motion and its forces are only those within the cell. By the forces that set off that motion, the phonons' mean energy is 59 meV, and so the Huang–Rhys factor is 9.7. That makes the band 0.43 eV wide at half its height in the cold, and 0.48 eV at 300 K. The two states' parabolas cross 4.0 eV up, which is the classical barrier to capture without light. Any error in HSE06's gap passes into these energies.", "Where La has a partly filled d or f shell, its levels are less sure, since r²SCAN misplaces such a shell. At a charge of −1 the extra electrons spread widely from each of the search's usual starting structures that settled in PBEsol, whose conduction band lies too low. So four distorted starting structures were relaxed again at a k-point where that band lies 0.39 eV higher. None gave a settled structure with those electrons localised in the gap. A DX centre isn't ruled out.", "At a charge of 0 the electron is loosely trapped. In our tests such ones came out up to 1.1 eV deeper than in HSE06, so that charge's energy and levels aren't settled.", "These numbers aren't settled, and are only for information. With the Fermi level at the valence-band top, the formation energy came out at 0.21 eV at a charge of 0. A localised carrier's energy is from an orbital of the distorted cell without it, and moves with its band edge from r²SCAN to HSE06. Counted from the valence-band top, the runs put the level (+1/0) at 3.60 eV.", "O₂ is taken as no richer than at 1000 K and 1 bar, and all else is at 0 K. With the Fermi level less than 3.39 eV above the valence-band top its energy is below zero, so it would form until it had pushed the Fermi level back."]}, "run_times": {"this_property": ["Our DFT code, r²SCAN single point, 4 runs: from 15 s (12 atoms, 64 k-points) to 2.6 min (108 atoms, 1 k-point, charged cell) on 4 vCPUs (Intel Xeon), summing to 7.3 min.", "Our DFT code, HSE06 single point with band energies (12 atoms, 64 k-points, bands at 2 k-points): 19 min on 16 vCPUs (AMD EPYC).", "Our DFT code, r²SCAN single point with band energies, 2 runs (12 atoms, 135 k-points): 16 s (bands at 4 k-points) and 36 s (bands at 19 k-points) on 4 vCPUs.", "Our DFT code, r²SCAN DFPT Γ-point phonons, permittivity and Born charges with their ground state (12 atoms, 96 k-points, further k-points of its own for the field's response): 36 s on 16 vCPUs (AMD EPYC).", "pydefect, finite-size charge corrections, 16 runs: 2 to 4 s each on 4 vCPUs (AMD EPYC), summing to 41 s.", "Its runs, timed or not, include those on the perfect crystal, and any on an element, but not those behind its hull of competing phases."]}}